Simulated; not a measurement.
{"formula": "Sr2LaIrO6", "space_group": "R-3", "property": "relaxed structure and formation energy", "method": {"name": "r²SCAN", "program": "our DFT code", "known_error": "On oxides and halides in our tests, it missed measured formation enthalpies by 0.07 eV per atom and volumes by 1% on average. Its competing phases and elements may have used any of our builds. Put on one zero, their energies agreed within 0.13 meV per atom in nine of ten, but about one magnetic run in fifty ended in another state."}, "notes": ["A learned potential took the relaxation's first steps, and DFT finished it. No distortion of lower symmetry was looked for, except any that an order of spins or orbitals brings, so the crystal may be unstable against one.", "The values with spin–orbit coupling rest on a further run, with no atom moved and the spins started along c. All the others leave it out. In our tests on six compounds, our DFT code and VASP differed by 0.01 eV per atom on average in the coupling's effect on the formation energy.", "The hull is built from a list of measured and predicted phases of these elements, in the same method. Most of those were relaxed by a learned potential and then loosely by DFT, which in a few left the potential's cell as it was.", "In our tests the cohesive energies of 22 transition metals missed by 0.4 eV per atom on average, and a compound carries its elements' errors in proportion.", "Through its 9 O, Sr shares faces with 1 La and 1 Ir, edges with 6 Sr, 3 La and 3 Ir, and corners with 6 Sr. Through its 6 O, La shares faces with 2 Sr, edges with 6 Sr, and corners with 6 Ir. Through its 6 O, Ir shares faces with 2 Sr, edges with 6 Sr, and corners with 6 La.", "The formation energy is relative to fcc Sr (ferromagnetic in r²SCAN, unlike the real metal; the moments lower that metal by about 8 meV per Sr atom), double hcp La, fcc Ir and O₂ molecules.", "Without a U, r²SCAN can turn an insulating oxide or halide with moments into a metal.", "The magnetic orders were compared without spin–orbit coupling, which is strong on Ir, and can change which is lowest.", "r²SCAN can give a metal moments that are too large, or that the real one lacks, and can choose the wrong order."], "caution": "Some of these results are doubtful; see the notes after them.", "values": {"formation_energy_eV_per_atom": -2.5, "energy_above_hull_meV_per_atom": 40, "cohesive_energy_eV_per_atom": 5.67, "band_gap_eV": 0.0, "states_at_fermi_level_per_eV_per_atom": null, "unenhanced_sommerfeld_coefficient_mJ_per_K2_per_mol_of_atoms": null, "density_g_per_cm3": 6.75, "volume_Å3_per_atom": 14.81, "magnetic_order": "ferromagnetic", "kind_of_order_is_decided_in_this_method": true, "net_moment_μB_per_formula_unit": 2.0, "formation_energy_with_spin_orbit_eV_per_atom": -2.514, "band_gap_with_spin_orbit_eV": 0.0, "states_at_fermi_level_with_spin_orbit_per_eV_per_atom": null, "dimensions_of_bonding": 3, "is_polar": false, "nearest_neighbours_Å": {"Ir–O": 1.97, "La–O": 2.36, "Sr–O": 2.53}, "neighbours": {"Sr": "9 O (3 at 2.53, 3 at 2.72 and 3 at 3.20 Å) [3 more O at 3.56 Å]", "La": "6 O at 2.36 Å [LaO₆ octahedron, angles 84 to 96°]", "Ir": "6 O at 1.97 Å [IrO₆ octahedron]", "O": "1 Ir at 1.97 Å, 1 La at 2.36 Å and 3 Sr (1 at 2.53, 1 at 2.72 and 1 at 3.20 Å)"}, "shortest_distances_of_other_pairs_Å": {"Sr–Ir": 3.3, "Sr–La": 3.63}, "lowest_mixture_of_other_formulas": [{"formula": "Sr3IrO6", "space_group": "P1", "share_of_atoms": 0.4, "formation_energy_eV_per_atom": -2.306, "structure_is_by_analogy": true}, {"formula": "La5Ir2O12", "space_group": "C2/m", "share_of_atoms": 0.38, "formation_energy_eV_per_atom": -2.809, "structure_is_from": "Alexandria"}, {"formula": "Sr4IrO6", "space_group": "R-3c", "share_of_atoms": 0.22, "formation_energy_eV_per_atom": -2.502, "structure_is_from": "the Materials Project"}], "energy_above_that_mixture_meV_per_atom": 40}, "structure": {"cell": {"a": 6.058, "c": 13.977}, "sites": [["Sr", "6c", 0, 0, 0.2637], ["La", "3a", 0, 0, 0], ["Ir", "3b", 0, 0, 0.5], ["O", "18f", 0.0402, 0.4351, 0.2467]], "relaxed_in": "r²SCAN", "before_relaxation": {"source": "a calculated one, made by putting other elements into a structure from the Materials Project or the Crystallography Open Database and relaxing it with the learned potential PET-OMat", "space_group": "R-3", "cell": {"a": 6.086, "c": 14.198}, "sites": [["Sr", "6c", 0, 0, 0.2639], ["La", "3a", 0, 0, 0], ["Ir", "3b", 0, 0, 0.5], ["O", "18f", 0.039, 0.4357, 0.2473]]}}, "notes_on_the_results": {"notes": ["Another structure of this formula, one built by analogy with a form of Sr₂CeIrO₆, in space group P2_1/c, lies 6 meV per atom below the crystal. That structure has a formation energy of −2.506 eV per atom and 14.7 Å³ per atom, and is listed with 20 atoms in its primitive cell. On its own mesh of k-points, that structure's gap is zero in r²SCAN (a full calculation may find another magnetic order, and a gap that differs by about 1 eV).", "The Ir ions lie on a symmetry axis and, by a rough count from the net moment, may have their d level partly filled. Uniform strains that split it led to no clearly lower state, but no run started from a Jahn–Teller distortion that alternates from ion to ion. So r²SCAN could have missed a gap that needs such a distortion, or an order of the orbitals or charges.", "It has no gap, as the valence and conduction bands overlap, by at least 0.09 eV.", "With spin–orbit coupling it has no gap, as the valence and conduction bands, of both spins together, overlap by at least 0.42 eV. Without it there is none, as they overlap by at least 0.09 eV. The two overlaps come from different k-points, so a change in them needn't all be the coupling's.", "By the formula's charges, its Ir has four 5d electrons, and in an octahedron spin–orbit coupling usually leaves such an ion with no moment (J = 0). So the real crystal may well have no moments on Ir, and no order of them. In our tests K₂OsBr₆ and Ba₂YIrO₆ kept their moments even with the coupling, though both are really non-magnetic (Warzanowski et al., doi:10.1103/PhysRevB.108.125120, 2023; and Hammerath et al., arXiv:1707.06027, 2017).", "No value is given for the states at the Fermi level or the Sommerfeld coefficient, since the states vary too steeply with energy there for an average to describe them."]}, "run_times": {"relaxation_and_ground_state": ["The learned potential PET-MAD, first guess at the structure, which DFT may not use (10 atoms): 17 s on 4 vCPUs (AMD EPYC).", "Our DFT code, r²SCAN single point, 5 runs (10 atoms): from 8 s (4×4×4 k-mesh, spin-polarised) to 15 s (6×6×6 k-mesh, spin-polarised, light settings) on 4 vCPUs (AMD EPYC), summing to 56 s.", "Our DFT code, r²SCAN single point, 10 runs (spin-polarised): from 8 s (10 atoms, 5×5×5 k-mesh, light settings) to 2.5 min (40 atoms, 192 k-points) on 16 vCPUs, summing to 6.0 min.", "Our DFT code, r²SCAN relaxation, 3 runs (spin-polarised, 5 steps): from 16 s (10 atoms, 7×7×7 k-mesh) to 2.6 min (40 atoms, 192 k-points) on 16 vCPUs (AMD EPYC), summing to 3.3 min.", "Our DFT code, r²SCAN single point with band energies, 3 runs (10 atoms, 768 k-points, spin-polarised): from 15 s (bands at 52 k-points) to 25 s (bands at 246 k-points) on 16 vCPUs (AMD EPYC), summing to 58 s.", "Our DFT code, r²SCAN single point with density of states (10 atoms, 5×5×5 k-mesh, 10×10×10 k-mesh for the density of states, spin-polarised): 9 s on 16 vCPUs (AMD EPYC).", "Our DFT code, r²SCAN+SOC single point with density of states (10 atoms, 5×5×5 k-mesh, 10×10×10 k-mesh for the density of states): 68 s on 16 vCPUs (AMD EPYC).", "Our DFT code, r²SCAN+SOC single point with band energies (10 atoms, 5×5×5 k-mesh, bands at 18 k-points): 44 s on 16 vCPUs (AMD EPYC).", "Together these used 3.4 vCPU-hours."]}}